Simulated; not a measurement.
{"formula": "BiRhTeO6", "space_group": "P-31c", "property": "Seebeck coefficient against doping and temperature", "of": {"carriers": "electrons"}, "method": {"name": "Boltzmann equation at a constant relaxation time, on r²SCAN's bands with spin–orbit coupling", "program": "The DFT code and BoltzTraP2 26.3.1", "known_error": "In our only tests with gaps over 1 eV in r²SCAN, on three oxides and TiCoSb, whose gaps reach 2.2 eV, it fell short of all 14 measured coefficients, typically by a third."}, "notes": ["BoltzTraP2 interpolated the bands from 102 k-points that symmetry leaves distinct, and misses further points near the edges by about 1 meV.", "Each mass is that of one parabolic band with as many electrons and the same conductivity or Seebeck coefficient. Those are of the electrons alone, and count the undoped crystal's own among them.", "The values without an axis are for grains of all orientations side by side.", "While one sign of carrier conducts, the coefficient depends on how the relaxation time changes with energy, and not on its length. The second set of values has scattering in proportion to the density of states, which in doped crystals missed measurements by more, nearly always falling short, and sometimes had the wrong sign.", "The highest power factor is sought among the dopings of 10¹⁷ to 10²¹ per cm³ that give the coefficient the carriers' own sign, and leave the Fermi level within 0.5 eV of the gap.", "Doping only moves the Fermi level in the static crystal's bands, which is crude at 10²¹ per cm³. Phonon drag and polarons are left out, and whether the crystal can be so doped or so heated isn't calculated.", "The remaining notes are on the crystal's structure and ground state.", "In our tests on compounds of Rh, Ir, Pd, Pt or Au with oxygen or a halogen, the gap in r²SCAN was typically 30 to 50% narrower than HSE06's, which may itself be too wide.", "With spin–orbit coupling a gap in r²SCAN is usually too narrow, so it needn't be nearer the real one than the gap without."], "caution": "Some of these results are doubtful; see the notes after them.", "structure": {"cell": {"a": 5.24, "c": 9.946}, "sites": [["Bi", "2b", 0, 0, 0], ["Rh", "2c", "1/3", "2/3", 0.25], ["Te", "2d", "2/3", "1/3", 0.25], ["O", "12i", 0.012, 0.3706, 0.6414]], "relaxed_in": "r²SCAN", "starting_structure": "a calculated one from the Alexandria database"}, "values": {"net_doping_per_cm3": [1e+18, 1e+19, 1e+20, 1e+21], "seebeck_coefficient_microvolt_per_K": {"300 K": [-580, -383, -196, -63], "600 K": [-674, -476, -282, -107], "900 K": [-675, -520, -323, -133]}, "seebeck_coefficient_with_scattering_by_density_of_states_microvolt_per_K": {"300 K": [-517, -320, -136, -29], "600 K": [-613, -415, -223, -76], "900 K": [-651, -476, -281, -114]}, "seebeck_coefficient_by_axis_microvolt_per_K": {"a": {"300 K": [-579, -382, -194, -59], "600 K": [-672, -474, -279, -106], "900 K": [-670, -519, -323, -135]}, "c": {"300 K": [-582, -385, -198, -68], "600 K": [-678, -480, -285, -108], "900 K": [-680, -520, -323, -130]}}, "conductivity_over_relaxation_time_1e18_per_ohm_m_s": {"300 K": [0.037, 0.37, 3.5, 25], "600 K": [0.029, 0.29, 2.8, 23], "900 K": [0.027, 0.24, 2.4, 20]}, "conductivity_over_relaxation_time_by_axis_1e18_per_ohm_m_s": {"a": {"300 K": [0.032, 0.32, 3.1, 21], "600 K": [0.025, 0.25, 2.4, 19], "900 K": [0.023, 0.2, 2.0, 17]}, "c": {"300 K": [0.046, 0.46, 4.4, 34], "600 K": [0.038, 0.38, 3.7, 30], "900 K": [0.035, 0.31, 3.1, 26]}}, "undoped_seebeck_coefficient_microvolt_per_K": {"600 K": -552, "900 K": -425}, "undoped_seebeck_coefficient_with_scattering_by_density_of_states_microvolt_per_K": {"600 K": -790, "900 K": -578}, "undoped_seebeck_coefficient_by_axis_microvolt_per_K": {"a": {"600 K": -561, "900 K": -394}, "c": {"600 K": -541, "900 K": -469}}, "undoped_conductivity_over_relaxation_time_1e18_per_ohm_m_s": {"600 K": 0.00011, "900 K": 0.0092}, "undoped_conductivity_over_relaxation_time_by_axis_1e18_per_ohm_m_s": {"a": {"600 K": 9.2e-05, "900 K": 0.0079}, "c": {"600 K": 0.00014, "900 K": 0.012}}, "undoped_carriers_of_each_sign_per_cm3": {"600 K": 2800000000000000.0, "900 K": 2.9e+17}, "fermi_level_above_the_conduction_band_bottom_eV": {"300 K": [-0.11, -0.05, 0.02, 0.14], "600 K": [-0.28, -0.17, -0.04, 0.13], "900 K": [-0.47, -0.3, -0.12, 0.1]}, "conductivity_mass_in_electron_masses": {"300 K": [0.77, 0.77, 0.8, 1.1], "600 K": [0.97, 0.97, 1.0, 1.3], "900 K": [1.2, 1.2, 1.2, 1.4]}, "seebeck_mass_in_electron_masses": {"300 K": [2.0, 2.0, 2.0, 2.2], "600 K": [2.0, 2.0, 2.0, 2.0], "900 K": [1.9, 1.9, 1.9, 1.7]}, "highest_power_factor_over_relaxation_time_1e10_W_per_m_K2_s": {"300 K": 15, "600 K": 31, "900 K": 39}, "doping_at_that_power_factor_per_cm3": {"300 K": 2e+20, "600 K": 4e+20, "900 K": 5e+20}, "seebeck_coefficient_at_that_power_factor_microvolt_per_K": {"300 K": -143, "600 K": -167, "900 K": -183}, "gap_of_these_bands_eV": 1.22}, "ground_state": {"method": "r²SCAN", "program": "dft", "energy_above_hull_meV_per_atom": 0, "magnetic_order": "none"}, "notes_on_the_results": {"notes": ["The undoped crystal's own electrons and holes change the coefficient by 10 μV/K or more up to 10¹⁸ per cm³ at 900 K, and the second set's often at heavier doping and lower temperature too. Those values hang on the gap, and on giving electrons and holes the same relaxation time. r²SCAN usually makes a gap too narrow. HSE06 gives these bands a gap of 2.36 eV.", "The bands have a gap of 1.22 eV, against a gap of 1.40 eV without spin–orbit coupling.", "Within 0.3 eV of their bottom, the conduction bands have minima at M (3 valleys). Valleys with a barrier of under 15 meV between them count as one.", "The undoped values hang on the gap, and the coefficient above all on the assumption that electrons and holes have the same relaxation time. At 600 K they hold only for a perfect crystal, since a real one's defects can outnumber so few carriers. At 600 K the coefficient can be tens of μV/K off, since the sums count no state over 18 kT from the Fermi level. At 300 K the gap is too wide for the sums to give them."]}, "run_times": {"this_property": ["r²SCAN+SOC single point with band energies, 2 runs (18 atoms, 48 k-points): 17 s (bands at 28 k-points) and 37 s (bands at 106 k-points) on 16 vCPUs.", "BoltzTraP2, band interpolation and Boltzmann transport (18 atoms, 8 bands, 102 irreducible k-points): 4 s on 4 vCPUs (Intel Xeon).", "BoltzTraP2, band interpolation and search for valleys (18 atoms, 8 bands, 102 irreducible k-points): 2 s on 4 vCPUs (Intel Xeon).", "Together these used 15 vCPU-minutes."]}}